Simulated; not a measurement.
{"formula": "TlCr5Se8", "space_group": "C2/m", "property": "relaxed structure and ground state", "method": {"name": "B3LYP", "program": "dft", "in_general": "The crystal is relaxed with density functional theory in a plane-wave PAW code, using B3LYP, a hybrid functional that was fitted to molecules, with a fifth of exact exchange, with spin. DFT starts from a learned potential's guess (PET-MAD or PET-OMat) where that lies near the starting structure, and from the starting structure too where the guess goes far. A few collinear magnetic orders are tried wherever a moment survives, and the relaxation keeps the starting symmetry unless such an order lowers it. All this is at 0 K, for perfectly ordered crystals, without zero-point energy, spin–orbit coupling, a Hubbard U or long-range dispersion forces. Here r²SCAN relaxes each crystal first and searches its magnetic orders. B3LYP then relaxes it again on a coarser k-mesh, and its energy is corrected to the usual mesh by the change that r²SCAN shows between the two. In HSE06, where we tested it, that leaves an error of about 2 meV per atom in an insulator, and up to 20 in a metal. Where both functionals give a crystal no moments and a gap of over 0.15 eV, and r²SCAN shows that the coarser mesh displaces its structure, that is corrected in the same way.", "caveats": ["Spin–orbit coupling, which is left out, may narrow this gap. In our tests on 202 insulators with thallium, pooled over methods from PBE and r²SCAN to hybrids and G₀W₀, it took 0.15 eV off the gap in the median, and up to 1.0."]}, "structure": {"cell": {"a": 19.358, "b": 3.733, "c": 9.344, "beta": 106.16}, "sites": [["Tl", "2a", 0, 0, 0], ["Cr", "2d", 0, 0.5, 0.5], ["Cr", "4i", 0.1578, 0, 0.473], ["Cr", "4i", 0.2051, 0, 0.8331], ["Se", "4i", 0.0777, 0, 0.6449], ["Se", "4i", 0.2618, 0, 0.3458], ["Se", "4i", 0.3283, 0, 0.0162], ["Se", "4i", 0.4175, 0, 0.6746]], "relaxed_in": "B3LYP", "starting_structure": "a measured one from the Crystallography Open Database", "before_relaxation": {"space_group": "C2/m", "cell": {"a": 18.699, "b": 3.594, "c": 8.942, "beta": 104.7}, "sites": [["Tl", "2a", 0, 0, 0], ["Cr", "2d", 0, 0.5, 0.5], ["Cr", "4i", 0.1571, 0, 0.4819], ["Cr", "4i", 0.2046, 0, 0.8336], ["Se", "4i", 0.0738, 0, 0.6613], ["Se", "4i", 0.2604, 0, 0.3425], ["Se", "4i", 0.3319, 0, 0.007], ["Se", "4i", 0.415, 0, 0.6789]]}}, "values": {"volume_Å3_per_atom": 23.16, "density_g_per_cm3": 5.61, "formation_energy_eV_per_atom": -0.836, "band_gap_eV": 1.38, "least_direct_gap_eV": 1.48, "magnetic_order": "ferromagnetic", "net_spin_moment_μB_per_formula_unit": 15.0, "largest_atomic_spin_moment_μB": 3.02}, "measured": ["Measured at an unlisted temperature: a = 18.699 Å, b = 3.594 Å, c = 8.942 Å and β = 104.70° (Klepp and Boller, Journal of Solid State Chemistry 48, 388, 1983; COD 1536714). The relaxed volume is 11.6% larger. In the measured cell, the relaxed fractional coordinates put every atom within 0.18 Å of its measured place."], "notes_on_the_results": {"notes": ["Relaxed TlCr₅Se₈: space group C2/m, 14 atoms in the primitive cell, 23.16 Å³ per atom, 5.61 g/cm³", "Neighbours: Tl has 10 Se (4 at 3.55, 4 at 3.85 and 2 at 4.01 Å) and 2 Tl at 3.73 Å. Cr1 has 6 Se (4 at 2.54 and 2 at 2.58 Å) [CrSe₆ octahedron, angles 85 to 95°]. Cr2 and Cr3 have 6 Se at 2.52 to 2.70 Å [CrSe₆ octahedron, angles 84 to 99°]. Se1 has 4 Cr (1 at 2.52, 2 at 2.54 and 1 at 2.60 Å) and 1 Tl at 4.01 Å. Se2 has 5 Cr (1 at 2.61 and 4 at 2.70 Å). Se3 and Se4 have 3 Cr at 2.52 to 2.58 Å and 2 Tl at 3.55 to 3.85 Å. The shortest Cr–Cr distance is 3.23 Å.", "Formation energy: −0.836 eV per atom, from hcp Tl (space group P6_3/mmc), antiferromagnetic bcc Cr (space group Im-3m) and trigonal Se (space group P3_121).", "Magnetism: ferromagnetic, with a net moment of 15.00 μB per formula unit (μ₀M = 0.539 T). The moments within atomic spheres, whose radii are about 0.4 of each atom's shortest bond and so grow with it, are Cr1 2.97, Cr2 3.02, Cr3 3.02, Se1 −0.13, Se2 −0.11, Se3 −0.18, Se4 −0.14 μB. r²SCAN searched the magnetic orders from 27 collinear starts, and its best with opposed spins was then relaxed in B3LYP too. In B3LYP that lies 4.5 meV per Cr above parallel spins. In r²SCAN itself, the best order with opposed spins lies 3.5 meV per Cr above parallel spins.", "r²SCAN had relaxed the crystal to 21.74 Å³ per atom.", "Band gap (B3LYP): 1.38 eV, indirect, from the zone-boundary point k = (0, 0, 0.5) to a point near k = (0, 0.15, 0). Both edges belong to the majority spin. The least direct gap within one spin is 1.48 eV, at a point near k = (0, 0.15, 0). Spin–orbit coupling, which is left out, may narrow this gap. In our tests on 202 insulators with thallium, pooled over methods from PBE and r²SCAN to hybrids and G₀W₀, it took 0.15 eV off the gap in the median, and up to 1.0. On this structure r²SCAN's gap is 0.52 eV, from a point near k = (0.62, 0, 0.27) to a point near k = (0.99, 0.47, −0.5), and its least direct gap within one spin is 0.66 eV. Here k is in the reciprocal axes of the conventional cell."]}, "run_times": {"this_calculation": ["r²SCAN single point, 10 runs: from 11 s (14 atoms, 60 k-points, light settings) to 43 s (14 atoms, 60 k-points, spin-polarised, light settings) on 4 vCPUs, summing to 4.0 min.", "r²SCAN single point, 25 runs (spin-polarised): from 7 s (14 atoms, 80 k-points, light settings) to 45 s (28 atoms, 30 k-points, light settings) on 16 vCPUs, summing to 8.5 min.", "r²SCAN relaxation, 5 runs (spin-polarised): from 16 s (14 atoms, 144 k-points, 2 steps) to 33 s (28 atoms, 45 k-points, 6 steps) on 16 vCPUs (AMD EPYC), summing to 1.9 min.", "B3LYP single point, 2 runs (14 atoms, spin-polarised): 34 s (20 k-points) and 41 s (36 k-points) on 16 vCPUs (AMD EPYC).", "B3LYP single point (28 atoms, 10 k-points, spin-polarised): 82 s on 32 vCPUs (Intel Xeon).", "PBEsol+U single point, 12 runs (spin-polarised): from 9 s (14 atoms, 10 k-points) to 23 s (28 atoms, 5 k-points) on 4 vCPUs, summing to 3.3 min.", "PBEsol+U search for the lowest filling of the orbitals, 2 runs (spin-polarised, light settings): 14 s (14 atoms, 10 k-points) and 52 s (28 atoms, 5 k-points) on 4 vCPUs.", "B3LYP single point (14 atoms, 20 k-points, spin-polarised): 3.2 min on 16 vCPUs (AMD EPYC).", "B3LYP single point (28 atoms, 10 k-points, spin-polarised): 7.0 min on 32 vCPUs (Intel Xeon).", "B3LYP relaxation (14 atoms, 20 k-points, spin-polarised, 6 steps): 2.2 min on 16 vCPUs (AMD EPYC).", "B3LYP relaxation (28 atoms, 10 k-points, spin-polarised, 6 steps): 4.5 min on 32 vCPUs (Intel Xeon).", "r²SCAN single point with band energies, 3 runs (14 atoms, 144 k-points, spin-polarised): from 15 s (bands at 26 k-points) to 35 s (bands at 149 k-points) on 16 vCPUs (AMD EPYC), summing to 75 s.", "B3LYP single point with band energies (14 atoms, 36 k-points, bands at 9 k-points, spin-polarised): 4.6 min on 16 vCPUs (Intel Xeon).", "Together these used 14 vCPU-hours."]}}